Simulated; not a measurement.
{"material": "amorphous B₀.₉Sc₀.₁O₁.₅ on GaN", "family": "amorphous insulators on GaN and silicon carbide", "design": {"channel": "GaN", "host": "B", "guest": "Sc", "share": 0.1, "nitrogen": 0}, "what": "one periodic stack of amorphous B₀.₉Sc₀.₁O₁.₅ and GaN(0001), with two interfaces", "formula": "Ga120Sc5B49H18N120O90", "method": "Quenched from the melt with the learned potential PET-MAD, and partly relaxed in r²SCAN with the channel's inner planes held. The barriers use this stack's line-up, HSE06 edges for the channel, and dielectric-dependent PBE0 edges for the vibrating glass. The channel is two mirrored halves, whose backs are capped with hydrogen and face each other across a gap.", "check_against_measurements": {"summary": "Barriers for holes were compared with 18 photoemission values from three groups, mostly of simple oxides on GaN. A change of insulator within one group's values was 0.63 eV off, against 1.03 eV for predicting no change, but among the metal oxides alone it was hardly better than predicting no change. Barriers for electrons failed the same check (1.6 eV off, no better than no change), and oxynitrides, the interface's own dipole and the other properties are unchecked.", "properties": {"barrier for holes": {"bar": "missed, with an error in a change of 0.63 eV, where 0.5 was allowed and predicting no change gives 1.03", "least_change_taken_as_resolved": "0.65 eV"}}, "failed": {"barrier for electrons": "an error in a change of 1.63 eV, against a bar of 0.50 and 1.60 for predicting no change"}}, "known_limit": "Against 12 measured cases on GaN and SiC, ten of this method's conduction edges were within about 0.8 eV, as often high as low. MgO's was about 3 eV too low, and that of an oxide of Al and Ti 1.5 eV too high. So a change in the barrier for electrons between insulators was no better than predicting none.", "caveats": ["By our own rule, a cell is partly crystallised if its cations' strongest Bragg peak is over half a perfect crystal's. Glassy ones have 0.15 to 0.4 of it, and some lie between.", "The hybrid's gaps of these glasses can miss those of real films by about 2 eV either way. Silica's is 9.9 eV against a measured 8.9 (Afanas'ev and Stesmans, 2000), and MgO's barriers on GaN are 2.3 eV for holes and 0.1 for electrons, against a measured 1.2 and 2.8 (Supardan and colleagues, 2019)."], "quench_ps": 13.8, "partly_crystallised": false, "strongest_bragg_peak_of_the_cations": 0.221, "barriers_ev": {"electrons": 4.202, "holes": 2.543}, "r2scan_gap_at_one_k_point_ev": 2.024, "largest_force_left_ev_angstrom": 0.121, "structure_from_learned_potential": {"lattice_angstrom": [[9.567, 5.524, 0.0], [-9.567, 5.524, 0.0], [0.0, 0.0, 47.903]], "sites_fractional": [["Ga", 0.0076, 0.4968, 0.5853], ["Ga", 0.1688, 0.8346, 0.5847], ["Ga", 0.9925, 0.9933, 0.5864], ["Ga", 0.1652, 0.3266, 0.5878], ["Ga", 0.3266, 0.6617, 0.58], ["Ga", 0.3294, 0.1539, 0.5893], ["Ga", 0.5015, 0.4986, 0.5863], ["Ga", 0.6678, 0.8325, 0.5861], ["Ga", 0.502, 0.9994, 0.5859], ["Ga", 0.6671, 0.3307, 0.5789], ["Ga", 0.8303, 0.664, 0.5861], ["Ga", 0.8324, 0.1643, 0.5853], ["N", 0.1651, 0.6678, 0.5704], ["N", 0.3377, 0.9989, 0.5714], ["N", 0.1663, 0.1594, 0.5739], ["N", 0.3302, 0.4953, 0.5729], ["N", 0.4977, 0.8289, 0.5731], ["N", 0.4963, 0.3271, 0.5735], ["N", 0.6634, 0.6633, 0.5718], ["N", 0.8306, 0.9991, 0.5714], ["N", 0.6663, 0.1649, 0.5703], ["N", 0.8378, 0.4975, 0.5727], ["N", 0.998, 0.8279, 0.5725], ["N", 0.0015, 0.3279, 0.5721], ["Ga", 0.1657, 0.6675, 0.5303], ["Ga", 0.3343, 0.0007, 0.5316], ["Ga", 0.1666, 0.1651, 0.5328], ["Ga", 0.3323, 0.4977, 0.5314], ["Ga", 0.5012, 0.8342, 0.5314], ["Ga", 0.4972, 0.3316, 0.5316], ["Ga", 0.6662, 0.6664, 0.5316], ["Ga", 0.8335, 0.0002, 0.5314], ["Ga", 0.6668, 0.1652, 0.5303], ["Ga", 0.8356, 0.5014, 0.5312], ["Ga", 0.9998, 0.833, 0.5318], ["Ga", 0.0004, 0.3321, 0.5318], ["N", 0.0, 0.5, 0.5181], ["N", 0.1667, 0.8333, 0.5181], ["N", 0.0, 0.0, 0.5181], ["N", 0.1667, 0.3333, 0.5181], ["N", 0.3333, 0.6667, 0.5181], ["N", 0.3333, 0.1667, 0.5181], ["N", 0.5, 0.5, 0.5181], ["N", 0.6667, 0.8333, 0.5181], ["N", 0.5, 0.0, 0.5181], ["N", 0.6667, 0.3333, 0.5181], ["N", 0.8333, 0.6667, 0.5181], ["N", 0.8333, 0.1667, 0.5181], ["Ga", 0.0, 0.5, 0.4773], ["Ga", 0.1667, 0.8333, 0.4773], ["Ga", 0.0, 0.0, 0.4773], ["Ga", 0.1667, 0.3333, 0.4773], ["Ga", 0.3333, 0.6667, 0.4773], ["Ga", 0.3333, 0.1667, 0.4773], ["Ga", 0.5, 0.5, 0.4773], ["Ga", 0.6667, 0.8333, 0.4773], ["Ga", 0.5, 0.0, 0.4773], ["Ga", 0.6667, 0.3333, 0.4773], ["Ga", 0.8333, 0.6667, 0.4773], ["Ga", 0.8333, 0.1667, 0.4773], ["N", 0.1667, 0.6667, 0.4639], ["N", 0.3333, 1.0, 0.4639], ["N", 0.1667, 0.1667, 0.4639], ["N", 0.3333, 0.5, 0.4639], ["N", 0.5, 0.8333, 0.4639], ["N", 0.5, 0.3333, 0.4639], ["N", 0.6667, 0.6667, 0.4639], ["N", 0.8333, 1.0, 0.4639], ["N", 0.6667, 0.1667, 0.4639], ["N", 0.8333, 0.5, 0.4639], ["N", 0.0, 0.8333, 0.4639], ["N", 1.0, 0.3333, 0.4639], ["Ga", 0.1667, 0.6667, 0.4231], ["Ga", 0.3333, 1.0, 0.4231], ["Ga", 0.1667, 0.1667, 0.4231], ["Ga", 0.3333, 0.5, 0.4231], ["Ga", 0.5, 0.8333, 0.4231], ["Ga", 0.5, 0.3333, 0.4231], ["Ga", 0.6667, 0.6667, 0.4231], ["Ga", 0.8333, 1.0, 0.4231], ["Ga", 0.6667, 0.1667, 0.4231], ["Ga", 0.8333, 0.5, 0.4231], ["Ga", 0.0, 0.8333, 0.4231], ["Ga", 1.0, 0.3333, 0.4231], ["N", 0.0, 0.5, 0.4097], ["N", 0.1667, 0.8333, 0.4097], ["N", 0.0, 0.0, 0.4097], ["N", 0.1667, 0.3333, 0.4097], ["N", 0.3333, 0.6667, 0.4097], ["N", 0.3333, 0.1667, 0.4097], ["N", 0.5, 0.5, 0.4097], ["N", 0.6667, 0.8333, 0.4097], ["N", 0.5, 0.0, 0.4097], ["N", 0.6667, 0.3333, 0.4097], ["N", 0.8333, 0.6667, 0.4097], ["N", 0.8333, 0.1667, 0.4097], ["Ga", 0.0, 0.5, 0.3689], ["Ga", 0.1667, 0.8333, 0.3689], ["Ga", 0.0, 0.0, 0.3689], ["Ga", 0.1667, 0.3333, 0.3689], ["Ga", 0.3333, 0.6667, 0.3689], ["Ga", 0.3333, 0.1667, 0.3689], ["Ga", 0.5, 0.5, 0.3689], ["Ga", 0.6667, 0.8333, 0.3689], ["Ga", 0.5, 0.0, 0.3689], ["Ga", 0.6667, 0.3333, 0.3689], ["Ga", 0.8333, 0.6667, 0.3689], ["Ga", 0.8333, 0.1667, 0.3689], ["N", 0.1667, 0.6667, 0.3555], ["N", 0.3333, 1.0, 0.3555], ["N", 0.1667, 0.1667, 0.3555], ["N", 0.3333, 0.5, 0.3555], ["N", 0.5, 0.8333, 0.3555], ["N", 0.5, 0.3333, 0.3555], ["N", 0.6667, 0.6667, 0.3555], ["N", 0.8333, 1.0, 0.3555], ["N", 0.6667, 0.1667, 0.3555], ["N", 0.8333, 0.5, 0.3555], ["N", 0.0, 0.8333, 0.3555], ["N", 1.0, 0.3333, 0.3555], ["H", 0.3333, 1.0, 0.3342], ["H", 0.1667, 0.1667, 0.3342], ["H", 0.3333, 0.5, 0.3342], ["H", 0.5, 0.8333, 0.3342], ["H", 0.6667, 0.6667, 0.3342], ["H", 0.6667, 0.1667, 0.3342], ["H", 0.8333, 0.5, 0.3342], ["H", 0.0, 0.8333, 0.3342], ["H", 1.0, 0.3333, 0.3342], ["Ga", 0.9992, 0.5007, 0.9994], ["Ga", 0.1759, 0.8339, 0.9991], ["Ga", 1.0, 0.9993, 0.0075], ["Ga", 0.1658, 0.3335, 0.0007], ["Ga", 0.3339, 0.668, 0.0004], ["Ga", 0.3306, 0.1708, 0.9999], ["Ga", 0.5014, 0.498, 0.0001], ["Ga", 0.6639, 0.8272, 0.9998], ["Ga", 0.5088, 0.0035, 0.9996], ["Ga", 0.6607, 0.3333, 0.9997], ["Ga", 0.8287, 0.6679, 0.9985], ["Ga", 0.8308, 0.1649, 0.0011], ["N", 0.1665, 0.6681, 0.0136], ["N", 0.3379, 0.0037, 0.0113], ["N", 0.1644, 0.167, 0.0154], ["N", 0.3332, 0.5002, 0.0126], ["N", 0.5022, 0.8344, 0.0135], ["N", 0.4946, 0.33, 0.0148], ["N", 0.6649, 0.6646, 0.0145], ["N", 0.8318, 0.9975, 0.0141], ["N", 0.6687, 0.1716, 0.0141], ["N", 0.831, 0.5022, 0.0119], ["N", 0.007, 0.8335, 0.0122], ["N", 0.9983, 0.3318, 0.0135], ["Ga", 0.1666, 0.6666, 0.0541], ["Ga", 0.3344, 0.0009, 0.0534], ["Ga", 0.1683, 0.1685, 0.0556], ["Ga", 0.3341, 0.5003, 0.0538], ["Ga", 0.5005, 0.8336, 0.054], ["Ga", 0.4997, 0.3332, 0.0545], ["Ga", 0.6663, 0.6661, 0.0543], ["Ga", 0.8313, 0.9996, 0.0551], ["Ga", 0.6666, 0.1679, 0.0543], ["Ga", 0.8327, 0.5, 0.0533], ["Ga", 0.0008, 0.8309, 0.0545], ["Ga", 0.9998, 0.3333, 0.0541], ["N", 0.0, 0.5, 0.0676], ["N", 0.1667, 0.8333, 0.0676], ["N", 0.0, 0.0, 0.0676], ["N", 0.1667, 0.3333, 0.0676], ["N", 0.3333, 0.6667, 0.0676], ["N", 0.3333, 0.1667, 0.0676], ["N", 0.5, 0.5, 0.0676], ["N", 0.6667, 0.8333, 0.0676], ["N", 0.5, 0.0, 0.0676], ["N", 0.6667, 0.3333, 0.0676], ["N", 0.8333, 0.6667, 0.0676], ["N", 0.8333, 0.1667, 0.0676], ["Ga", 0.0, 0.5, 0.1084], ["Ga", 0.1667, 0.8333, 0.1084], ["Ga", 0.0, 0.0, 0.1084], ["Ga", 0.1667, 0.3333, 0.1084], ["Ga", 0.3333, 0.6667, 0.1084], ["Ga", 0.3333, 0.1667, 0.1084], ["Ga", 0.5, 0.5, 0.1084], ["Ga", 0.6667, 0.8333, 0.1084], ["Ga", 0.5, 0.0, 0.1084], ["Ga", 0.6667, 0.3333, 0.1084], ["Ga", 0.8333, 0.6667, 0.1084], ["Ga", 0.8333, 0.1667, 0.1084], ["N", 0.1667, 0.6667, 0.1218], ["N", 0.3333, 1.0, 0.1218], ["N", 0.1667, 0.1667, 0.1218], ["N", 0.3333, 0.5, 0.1218], ["N", 0.5, 0.8333, 0.1218], ["N", 0.5, 0.3333, 0.1218], ["N", 0.6667, 0.6667, 0.1218], ["N", 0.8333, 1.0, 0.1218], ["N", 0.6667, 0.1667, 0.1218], ["N", 0.8333, 0.5, 0.1218], ["N", 0.0, 0.8333, 0.1218], ["N", 1.0, 0.3333, 0.1218], ["Ga", 0.1667, 0.6667, 0.1627], ["Ga", 0.3333, 1.0, 0.1627], ["Ga", 0.1667, 0.1667, 0.1627], ["Ga", 0.3333, 0.5, 0.1627], ["Ga", 0.5, 0.8333, 0.1627], ["Ga", 0.5, 0.3333, 0.1627], ["Ga", 0.6667, 0.6667, 0.1627], ["Ga", 0.8333, 1.0, 0.1627], ["Ga", 0.6667, 0.1667, 0.1627], ["Ga", 0.8333, 0.5, 0.1627], ["Ga", 0.0, 0.8333, 0.1627], ["Ga", 1.0, 0.3333, 0.1627], ["N", 0.0, 0.5, 0.176], ["N", 0.1667, 0.8333, 0.176], ["N", 0.0, 0.0, 0.176], ["N", 0.1667, 0.3333, 0.176], ["N", 0.3333, 0.6667, 0.176], ["N", 0.3333, 0.1667, 0.176], ["N", 0.5, 0.5, 0.176], ["N", 0.6667, 0.8333, 0.176], ["N", 0.5, 0.0, 0.176], ["N", 0.6667, 0.3333, 0.176], ["N", 0.8333, 0.6667, 0.176], ["N", 0.8333, 0.1667, 0.176], ["Ga", 0.0, 0.5, 0.2169], ["Ga", 0.1667, 0.8333, 0.2169], ["Ga", 0.0, 0.0, 0.2169], ["Ga", 0.1667, 0.3333, 0.2169], ["Ga", 0.3333, 0.6667, 0.2169], ["Ga", 0.3333, 0.1667, 0.2169], ["Ga", 0.5, 0.5, 0.2169], ["Ga", 0.6667, 0.8333, 0.2169], ["Ga", 0.5, 0.0, 0.2169], ["Ga", 0.6667, 0.3333, 0.2169], ["Ga", 0.8333, 0.6667, 0.2169], ["Ga", 0.8333, 0.1667, 0.2169], ["N", 0.1667, 0.6667, 0.2302], ["N", 0.3333, 1.0, 0.2302], ["N", 0.1667, 0.1667, 0.2302], ["N", 0.3333, 0.5, 0.2302], ["N", 0.5, 0.8333, 0.2302], ["N", 0.5, 0.3333, 0.2302], ["N", 0.6667, 0.6667, 0.2302], ["N", 0.8333, 1.0, 0.2302], ["N", 0.6667, 0.1667, 0.2302], ["N", 0.8333, 0.5, 0.2302], ["N", 0.0, 0.8333, 0.2302], ["N", 1.0, 0.3333, 0.2302], ["H", 0.3333, 1.0, 0.2515], ["H", 0.1667, 0.1667, 0.2515], ["H", 0.3333, 0.5, 0.2515], ["H", 0.5, 0.8333, 0.2515], ["H", 0.6667, 0.6667, 0.2515], ["H", 0.6667, 0.1667, 0.2515], ["H", 0.8333, 0.5, 0.2515], ["H", 0.0, 0.8333, 0.2515], ["H", 1.0, 0.3333, 0.2515], ["O", 0.5856, 0.6571, 0.8181], ["O", 0.3453, 0.7788, 0.7568], ["Sc", 0.0642, 0.1135, 0.7515], ["O", 0.0456, 0.8572, 0.7262], ["O", 0.1162, 0.7123, 0.7052], ["O", 0.423, 0.8541, 0.6931], ["B", 0.597, 0.2754, 0.8558], ["B", 0.4196, 0.9645, 0.6799], ["B", 0.4494, 0.0955, 0.792], ["O", 0.8863, 0.029, 0.8458], ["O", 0.7364, 0.2777, 0.7977], ["O", 0.8106, 0.9869, 0.7551], ["O", 0.6837, 0.8357, 0.6236], ["B", 0.201, 0.7002, 0.7615], ["Sc", 0.5751, 0.2169, 0.9198], ["O", 0.8759, 0.1697, 0.891], ["O", 0.1398, 0.2777, 0.6246], ["B", 0.2955, 0.9741, 0.8884], ["O", 0.5756, 0.2028, 0.8793], ["B", 0.002, 0.3005, 0.8837], ["O", 0.5269, 0.093, 0.6864], ["O", 0.7293, 0.3487, 0.8436], ["B", 0.3981, 0.7287, 0.702], ["O", 0.5529, 0.0287, 0.6225], ["O", 0.0995, 0.1205, 0.9292], ["B", 0.0559, 0.5602, 0.6391], ["O", 0.1226, 0.7641, 0.7634], ["O", 0.6939, 0.4663, 0.7602], ["B", 0.2249, 0.9249, 0.9363], ["O", 0.3828, 0.5276, 0.845], ["B", 0.7552, 0.3817, 0.8158], ["O", 0.115, 0.9801, 0.7671], ["O", 0.7653, 0.516, 0.6655], ["O", 0.2909, 0.8586, 0.8772], ["Sc", 0.1535, 0.3888, 0.7123], ["O", 0.5271, 0.3622, 0.9221], ["B", 0.1555, 0.6385, 0.6894], ["O", 0.5314, 0.0697, 0.8108], ["B", 0.4092, 0.627, 0.8652], ["O", 0.6951, 0.8324, 0.9626], ["B", 0.4374, 0.4675, 0.6488], ["O", 0.7836, 0.8317, 0.8757], ["B", 0.7546, 0.0127, 0.8414], ["O", 0.3121, 0.9442, 0.6634], ["B", 0.9441, 0.8866, 0.6735], ["O", 0.9491, 0.583, 0.6322], ["B", 0.5814, 0.2155, 0.6718], ["O", 0.0922, 0.2615, 0.6736], ["O", 0.2692, 0.0604, 0.8736], ["B", 0.2979, 0.7498, 0.8898], ["B", 0.4703, 0.5297, 0.8247], ["O", 0.1099, 0.5728, 0.6652], ["O", 0.9825, 0.7893, 0.6795], ["O", 0.5544, 0.0159, 0.9625], ["O", 0.517, 0.4809, 0.9631], ["O", 0.2596, 0.6144, 0.7021], ["B", 0.4448, 0.293, 0.8169], ["O", 0.6735, 0.048, 0.9207], ["Sc", 0.0613, 0.2331, 0.8254], ["B", 0.6725, 0.149, 0.8112], ["B", 0.4435, 0.9162, 0.7606], ["O", 0.0291, 0.9687, 0.8727], ["B", 0.1281, 0.4314, 0.7735], ["O", 0.6106, 0.3196, 0.9627], ["O", 0.1432, 0.2909, 0.9627], ["O", 0.7544, 0.6778, 0.7833], ["B", 0.6797, 0.0603, 0.9498], ["O", 0.2709, 0.1614, 0.9635], ["Sc", 0.9859, 0.3412, 0.9406], ["B", 0.7811, 0.1708, 0.9083], ["B", 0.5965, 0.4653, 0.7426], ["O", 0.5056, 0.7096, 0.7107], ["B", 0.16, 0.0679, 0.8613], ["B", 0.1824, 0.3229, 0.65], ["B", 0.7106, 0.0202, 0.7455], ["O", 0.2079, 0.8469, 0.6216], ["O", 0.1272, 0.399, 0.8], ["O", 0.6139, 0.587, 0.7305], ["B", 0.1794, 0.1962, 0.9518], ["O", 0.9516, 0.3398, 0.7093], ["O", 0.1445, 0.5585, 0.7631], ["B", 0.0475, 0.7862, 0.7032], ["O", 0.323, 0.1004, 0.6262], ["B", 0.1009, 0.869, 0.7532], ["B", 0.3613, 0.3361, 0.7276], ["B", 0.8267, 0.5762, 0.6407], ["B", 0.8828, 0.206, 0.7154], ["O", 0.9575, 0.1276, 0.7108], ["B", 0.0258, 0.9765, 0.9303], ["O", 0.4123, 0.1942, 0.7961], ["O", 0.938, 0.94, 0.6221], ["O", 0.4483, 0.4458, 0.6218], ["O", 0.0941, 0.902, 0.9343], ["B", 0.2832, 0.969, 0.636], ["O", 0.0193, 0.4969, 0.9626], ["O", 0.2316, 0.2298, 0.724], ["O", 0.0345, 0.3215, 0.8569], ["O", 0.7529, 0.1277, 0.727], ["O", 0.3373, 0.6872, 0.9629], ["O", 0.3104, 0.6584, 0.8727], ["B", 0.6944, 0.7313, 0.8003], ["O", 0.5804, 0.9515, 0.7564], ["O", 0.7911, 0.512, 0.8063], ["B", 0.6534, 0.8106, 0.8695], ["O", 0.4908, 0.2838, 0.8425], ["O", 0.6399, 0.9104, 0.8542], ["B", 0.0266, 0.1324, 0.6858], ["O", 0.8155, 0.8479, 0.6633], ["O", 0.3076, 0.4288, 0.6603], ["O", 0.8048, 0.1843, 0.6219], ["O", 0.4059, 0.0119, 0.7689], ["O", 0.4767, 0.3395, 0.7383], ["O", 0.5574, 0.3194, 0.6807], ["O", 0.6651, 0.2372, 0.6494], ["O", 0.3742, 0.4674, 0.7205], ["O", 0.8383, 0.7222, 0.9626], ["B", 0.8417, 0.9803, 0.7835], ["O", 0.539, 0.6921, 0.8777], ["B", 0.6257, 0.4541, 0.6705], ["B", 0.5503, 0.3944, 0.9494], ["O", 0.1779, 0.1583, 0.8415], ["O", 0.1122, 0.3333, 0.7529], ["B", 0.6738, 0.143, 0.6313], ["O", 0.2439, 0.8437, 0.9573], ["O", 0.8113, 0.1423, 0.9624], ["O", 0.1067, 0.5171, 0.6181], ["O", 0.8853, 0.9116, 0.9325], ["O", 0.4402, 0.4117, 0.8096], ["O", 0.0754, 0.3862, 0.9049], ["B", 0.2914, 0.7488, 0.9459], ["B", 0.901, 0.9439, 0.8652], ["O", 0.5481, 0.5185, 0.6672], ["O", 0.0419, 0.0254, 0.6779], ["O", 0.764, 0.6163, 0.6217], ["O", 0.9668, 0.0879, 0.7908], ["B", 0.8006, 0.8141, 0.9526], ["O", 0.7589, 0.111, 0.8236], ["O", 0.2822, 0.7312, 0.9179], ["B", 0.5018, 0.5912, 0.7196], ["B", 0.81, 0.8753, 0.635], ["B", 0.748, 0.5505, 0.7831], ["O", 0.748, 0.8734, 0.8], ["O", 0.3314, 0.0025, 0.9175], ["O", 0.7925, 0.2906, 0.9194]]}, "structure_after_r2scan": {"lattice_angstrom": [[9.567, 5.524, 0.0], [-9.567, 5.524, 0.0], [0.0, 0.0, 47.903]], "sites_fractional": [["Ga", 0.999, 0.5013, 0.5841], ["Ga", 0.168, 0.8365, 0.5842], ["Ga", 0.9939, 0.9961, 0.5855], ["Ga", 0.1717, 0.3311, 0.5886], ["Ga", 0.3215, 0.6604, 0.5868], ["Ga", 0.3298, 0.1539, 0.5887], ["Ga", 0.501, 0.4979, 0.5854], ["Ga", 0.6689, 0.8334, 0.587], ["Ga", 0.5035, 0.9985, 0.586], ["Ga", 0.6618, 0.3295, 0.5783], ["Ga", 0.8348, 0.6687, 0.5845], ["Ga", 0.833, 0.1643, 0.5855], ["N", 0.1624, 0.6667, 0.571], ["N", 0.339, 0.9987, 0.5714], ["N", 0.1671, 0.1632, 0.5741], ["N", 0.3332, 0.4991, 0.5736], ["N", 0.4958, 0.8256, 0.5743], ["N", 0.492, 0.3248, 0.5723], ["N", 0.6667, 0.6651, 0.5722], ["N", 0.8303, 1.0, 0.5711], ["N", 0.6677, 0.1662, 0.5707], ["N", 0.8307, 0.4967, 0.5715], ["N", 0.0004, 0.8334, 0.5713], ["N", 0.0045, 0.3344, 0.5743], ["Ga", 0.1671, 0.6677, 0.5311], ["Ga", 0.3347, 0.0006, 0.5315], ["Ga", 0.167, 0.1662, 0.5328], ["Ga", 0.3327, 0.4999, 0.5324], ["Ga", 0.4994, 0.8318, 0.5327], ["Ga", 0.4964, 0.3315, 0.5312], ["Ga", 0.6667, 0.6672, 0.5318], ["Ga", 0.8328, 0.9996, 0.5314], ["Ga", 0.6666, 0.1648, 0.5305], ["Ga", 0.8345, 0.5012, 0.5305], ["Ga", 0.0006, 0.8341, 0.5313], ["Ga", 0.0013, 0.3331, 0.5325], ["N", 0.0, 0.5, 0.5181], ["N", 0.1667, 0.8333, 0.5181], ["N", 0.0, 0.0, 0.5181], ["N", 0.1667, 0.3333, 0.5181], ["N", 0.3333, 0.6667, 0.5181], ["N", 0.3333, 0.1667, 0.5181], ["N", 0.5, 0.5, 0.5181], ["N", 0.6667, 0.8333, 0.5181], ["N", 0.5, 0.0, 0.5181], ["N", 0.6667, 0.3333, 0.5181], ["N", 0.8333, 0.6667, 0.5181], ["N", 0.8333, 0.1667, 0.5181], ["Ga", 0.0, 0.5, 0.4773], ["Ga", 0.1667, 0.8333, 0.4773], ["Ga", 0.0, 0.0, 0.4773], ["Ga", 0.1667, 0.3333, 0.4773], ["Ga", 0.3333, 0.6667, 0.4773], ["Ga", 0.3333, 0.1667, 0.4773], ["Ga", 0.5, 0.5, 0.4773], ["Ga", 0.6667, 0.8333, 0.4773], ["Ga", 0.5, 0.0, 0.4773], ["Ga", 0.6667, 0.3333, 0.4773], ["Ga", 0.8333, 0.6667, 0.4773], ["Ga", 0.8333, 0.1667, 0.4773], ["N", 0.1667, 0.6667, 0.4639], ["N", 0.3333, 1.0, 0.4639], ["N", 0.1667, 0.1667, 0.4639], ["N", 0.3333, 0.5, 0.4639], ["N", 0.5, 0.8333, 0.4639], ["N", 0.5, 0.3333, 0.4639], ["N", 0.6667, 0.6667, 0.4639], ["N", 0.8333, 1.0, 0.4639], ["N", 0.6667, 0.1667, 0.4639], ["N", 0.8333, 0.5, 0.4639], ["N", 0.0, 0.8333, 0.4639], ["N", 1.0, 0.3333, 0.4639], ["Ga", 0.1667, 0.6667, 0.4231], ["Ga", 0.3333, 1.0, 0.4231], ["Ga", 0.1667, 0.1667, 0.4231], ["Ga", 0.3333, 0.5, 0.4231], ["Ga", 0.5, 0.8333, 0.4231], ["Ga", 0.5, 0.3333, 0.4231], ["Ga", 0.6667, 0.6667, 0.4231], ["Ga", 0.8333, 1.0, 0.4231], ["Ga", 0.6667, 0.1667, 0.4231], ["Ga", 0.8333, 0.5, 0.4231], ["Ga", 0.0, 0.8333, 0.4231], ["Ga", 1.0, 0.3333, 0.4231], ["N", 0.0, 0.5, 0.4097], ["N", 0.1667, 0.8333, 0.4097], ["N", 0.0, 0.0, 0.4097], ["N", 0.1667, 0.3333, 0.4097], ["N", 0.3333, 0.6667, 0.4097], ["N", 0.3333, 0.1667, 0.4097], ["N", 0.5, 0.5, 0.4097], ["N", 0.6667, 0.8333, 0.4097], ["N", 0.5, 0.0, 0.4097], ["N", 0.6667, 0.3333, 0.4097], ["N", 0.8333, 0.6667, 0.4097], ["N", 0.8333, 0.1667, 0.4097], ["Ga", 0.0, 0.5, 0.3689], ["Ga", 0.1667, 0.8333, 0.3689], ["Ga", 0.0, 0.0, 0.3689], ["Ga", 0.1667, 0.3333, 0.3689], ["Ga", 0.3333, 0.6667, 0.3689], ["Ga", 0.3333, 0.1667, 0.3689], ["Ga", 0.5, 0.5, 0.3689], ["Ga", 0.6667, 0.8333, 0.3689], ["Ga", 0.5, 0.0, 0.3689], ["Ga", 0.6667, 0.3333, 0.3689], ["Ga", 0.8333, 0.6667, 0.3689], ["Ga", 0.8333, 0.1667, 0.3689], ["N", 0.1667, 0.6667, 0.3555], ["N", 0.3333, 1.0, 0.3555], ["N", 0.1667, 0.1667, 0.3555], ["N", 0.3333, 0.5, 0.3555], ["N", 0.5, 0.8333, 0.3555], ["N", 0.5, 0.3333, 0.3555], ["N", 0.6667, 0.6667, 0.3555], ["N", 0.8333, 1.0, 0.3555], ["N", 0.6667, 0.1667, 0.3555], ["N", 0.8333, 0.5, 0.3555], ["N", 0.0, 0.8333, 0.3555], ["N", 1.0, 0.3333, 0.3555], ["H", 0.3333, 1.0, 0.3342], ["H", 0.1667, 0.1667, 0.3342], ["H", 0.3333, 0.5, 0.3342], ["H", 0.5, 0.8333, 0.3342], ["H", 0.6667, 0.6667, 0.3342], ["H", 0.6667, 0.1667, 0.3342], ["H", 0.8333, 0.5, 0.3342], ["H", 0.0, 0.8333, 0.3342], ["H", 1.0, 0.3333, 0.3342], ["Ga", 0.0, 0.5029, 0.9994], ["Ga", 0.1769, 0.8366, 0.999], ["Ga", 0.0007, 0.001, 0.0074], ["Ga", 0.1668, 0.3353, 0.0007], ["Ga", 0.3345, 0.6705, 0.9999], ["Ga", 0.3308, 0.172, 1.0], ["Ga", 0.5022, 0.5003, 0.0001], ["Ga", 0.6651, 0.8291, 0.9994], ["Ga", 0.5104, 0.006, 0.999], ["Ga", 0.661, 0.3353, 0.9997], ["Ga", 0.8301, 0.6706, 0.9984], ["Ga", 0.8322, 0.167, 0.0009], ["N", 0.1678, 0.6705, 0.0135], ["N", 0.3397, 0.0058, 0.0114], ["N", 0.1653, 0.169, 0.0154], ["N", 0.3341, 0.5029, 0.0125], ["N", 0.5033, 0.8367, 0.0131], ["N", 0.495, 0.3318, 0.0148], ["N", 0.666, 0.6668, 0.0144], ["N", 0.8323, 0.9993, 0.014], ["N", 0.6699, 0.1737, 0.0139], ["N", 0.8314, 0.5042, 0.0119], ["N", 0.0079, 0.8353, 0.0124], ["N", 0.9995, 0.3336, 0.0135], ["Ga", 0.1668, 0.667, 0.054], ["Ga", 0.3348, 0.0011, 0.0533], ["Ga", 0.1683, 0.1687, 0.0556], ["Ga", 0.3342, 0.5009, 0.0537], ["Ga", 0.5006, 0.8339, 0.0537], ["Ga", 0.4997, 0.3334, 0.0545], ["Ga", 0.6664, 0.6665, 0.0542], ["Ga", 0.8312, 0.9997, 0.0549], ["Ga", 0.6667, 0.168, 0.0542], ["Ga", 0.8327, 0.5003, 0.0532], ["Ga", 0.001, 0.8311, 0.0544], ["Ga", 0.9999, 0.3335, 0.054], ["N", 0.0, 0.5, 0.0676], ["N", 0.1667, 0.8333, 0.0676], ["N", 0.0, 0.0, 0.0676], ["N", 0.1667, 0.3333, 0.0676], ["N", 0.3333, 0.6667, 0.0676], ["N", 0.3333, 0.1667, 0.0676], ["N", 0.5, 0.5, 0.0676], ["N", 0.6667, 0.8333, 0.0676], ["N", 0.5, 0.0, 0.0676], ["N", 0.6667, 0.3333, 0.0676], ["N", 0.8333, 0.6667, 0.0676], ["N", 0.8333, 0.1667, 0.0676], ["Ga", 0.0, 0.5, 0.1084], ["Ga", 0.1667, 0.8333, 0.1084], ["Ga", 0.0, 0.0, 0.1084], ["Ga", 0.1667, 0.3333, 0.1084], ["Ga", 0.3333, 0.6667, 0.1084], ["Ga", 0.3333, 0.1667, 0.1084], ["Ga", 0.5, 0.5, 0.1084], ["Ga", 0.6667, 0.8333, 0.1084], ["Ga", 0.5, 0.0, 0.1084], ["Ga", 0.6667, 0.3333, 0.1084], ["Ga", 0.8333, 0.6667, 0.1084], ["Ga", 0.8333, 0.1667, 0.1084], ["N", 0.1667, 0.6667, 0.1218], ["N", 0.3333, 1.0, 0.1218], ["N", 0.1667, 0.1667, 0.1218], ["N", 0.3333, 0.5, 0.1218], ["N", 0.5, 0.8333, 0.1218], ["N", 0.5, 0.3333, 0.1218], ["N", 0.6667, 0.6667, 0.1218], ["N", 0.8333, 1.0, 0.1218], ["N", 0.6667, 0.1667, 0.1218], ["N", 0.8333, 0.5, 0.1218], ["N", 0.0, 0.8333, 0.1218], ["N", 1.0, 0.3333, 0.1218], ["Ga", 0.1667, 0.6667, 0.1627], ["Ga", 0.3333, 1.0, 0.1627], ["Ga", 0.1667, 0.1667, 0.1627], ["Ga", 0.3333, 0.5, 0.1627], ["Ga", 0.5, 0.8333, 0.1627], ["Ga", 0.5, 0.3333, 0.1627], ["Ga", 0.6667, 0.6667, 0.1627], ["Ga", 0.8333, 1.0, 0.1627], ["Ga", 0.6667, 0.1667, 0.1627], ["Ga", 0.8333, 0.5, 0.1627], ["Ga", 0.0, 0.8333, 0.1627], ["Ga", 1.0, 0.3333, 0.1627], ["N", 0.0, 0.5, 0.176], ["N", 0.1667, 0.8333, 0.176], ["N", 0.0, 0.0, 0.176], ["N", 0.1667, 0.3333, 0.176], ["N", 0.3333, 0.6667, 0.176], ["N", 0.3333, 0.1667, 0.176], ["N", 0.5, 0.5, 0.176], ["N", 0.6667, 0.8333, 0.176], ["N", 0.5, 0.0, 0.176], ["N", 0.6667, 0.3333, 0.176], ["N", 0.8333, 0.6667, 0.176], ["N", 0.8333, 0.1667, 0.176], ["Ga", 0.0, 0.5, 0.2169], ["Ga", 0.1667, 0.8333, 0.2169], ["Ga", 0.0, 0.0, 0.2169], ["Ga", 0.1667, 0.3333, 0.2169], ["Ga", 0.3333, 0.6667, 0.2169], ["Ga", 0.3333, 0.1667, 0.2169], ["Ga", 0.5, 0.5, 0.2169], ["Ga", 0.6667, 0.8333, 0.2169], ["Ga", 0.5, 0.0, 0.2169], ["Ga", 0.6667, 0.3333, 0.2169], ["Ga", 0.8333, 0.6667, 0.2169], ["Ga", 0.8333, 0.1667, 0.2169], ["N", 0.1667, 0.6667, 0.2302], ["N", 0.3333, 1.0, 0.2302], ["N", 0.1667, 0.1667, 0.2302], ["N", 0.3333, 0.5, 0.2302], ["N", 0.5, 0.8333, 0.2302], ["N", 0.5, 0.3333, 0.2302], ["N", 0.6667, 0.6667, 0.2302], ["N", 0.8333, 1.0, 0.2302], ["N", 0.6667, 0.1667, 0.2302], ["N", 0.8333, 0.5, 0.2302], ["N", 0.0, 0.8333, 0.2302], ["N", 1.0, 0.3333, 0.2302], ["H", 0.3333, 1.0, 0.2515], ["H", 0.1667, 0.1667, 0.2515], ["H", 0.3333, 0.5, 0.2515], ["H", 0.5, 0.8333, 0.2515], ["H", 0.6667, 0.6667, 0.2515], ["H", 0.6667, 0.1667, 0.2515], ["H", 0.8333, 0.5, 0.2515], ["H", 0.0, 0.8333, 0.2515], ["H", 1.0, 0.3333, 0.2515], ["O", 0.5765, 0.6843, 0.8155], ["O", 0.3621, 0.8013, 0.7547], ["Sc", 0.0755, 0.1195, 0.7517], ["O", 0.0663, 0.8835, 0.728], ["O", 0.1482, 0.749, 0.7065], ["O", 0.4516, 0.872, 0.6905], ["B", 0.6041, 0.294, 0.8586], ["B", 0.4285, 0.9757, 0.6796], ["B", 0.4736, 0.1201, 0.7931], ["O", 0.9037, 0.0477, 0.8453], ["O", 0.7699, 0.3243, 0.8022], ["O", 0.8249, 0.0147, 0.7537], ["O", 0.6995, 0.8351, 0.6242], ["B", 0.2192, 0.7173, 0.7595], ["Sc", 0.5753, 0.2196, 0.9211], ["O", 0.8807, 0.1864, 0.8899], ["O", 0.188, 0.3217, 0.6266], ["B", 0.3059, 0.9889, 0.8884], ["O", 0.5789, 0.2105, 0.8807], ["B", 0.0089, 0.3168, 0.8834], ["O", 0.5127, 0.1057, 0.69], ["O", 0.7388, 0.3769, 0.8481], ["B", 0.4173, 0.7438, 0.6992], ["O", 0.5521, 0.0284, 0.6228], ["O", 0.1015, 0.1254, 0.929], ["B", 0.1352, 0.6098, 0.6358], ["O", 0.1355, 0.7735, 0.7636], ["O", 0.7031, 0.4927, 0.7656], ["B", 0.2281, 0.933, 0.936], ["O", 0.3937, 0.5433, 0.8459], ["B", 0.7717, 0.4188, 0.8208], ["O", 0.1204, 0.9859, 0.7709], ["O", 0.8295, 0.5104, 0.6603], ["O", 0.3045, 0.8748, 0.8773], ["Sc", 0.1639, 0.425, 0.7158], ["O", 0.5258, 0.3646, 0.9223], ["B", 0.1822, 0.6801, 0.6878], ["O", 0.5671, 0.1041, 0.81], ["B", 0.4188, 0.6455, 0.8653], ["O", 0.6964, 0.8368, 0.9622], ["B", 0.5087, 0.4883, 0.6481], ["O", 0.7948, 0.8511, 0.8748], ["B", 0.7763, 0.042, 0.8419], ["O", 0.3226, 0.9453, 0.6618], ["B", 0.9743, 0.9219, 0.6733], ["O", 0.9981, 0.55, 0.6233], ["B", 0.6075, 0.223, 0.6763], ["O", 0.1572, 0.3077, 0.6763], ["O", 0.2801, 0.0752, 0.8736], ["B", 0.3016, 0.7613, 0.89], ["B", 0.4783, 0.5517, 0.8244], ["O", 0.1245, 0.6387, 0.663], ["O", 0.0112, 0.8244, 0.6808], ["O", 0.5596, 0.0243, 0.9617], ["O", 0.5179, 0.4853, 0.9631], ["O", 0.2757, 0.6359, 0.6979], ["B", 0.461, 0.3144, 0.8185], ["O", 0.6816, 0.0561, 0.9201], ["Sc", 0.0737, 0.2523, 0.8253], ["B", 0.706, 0.1904, 0.813], ["B", 0.4593, 0.9397, 0.7596], ["O", 0.0417, 0.9852, 0.8729], ["B", 0.1403, 0.4456, 0.7728], ["O", 0.6099, 0.3226, 0.9629], ["O", 0.1464, 0.2948, 0.9627], ["O", 0.7665, 0.7105, 0.7865], ["B", 0.6854, 0.0663, 0.9493], ["O", 0.2713, 0.1623, 0.9635], ["Sc", 0.99, 0.3454, 0.9406], ["B", 0.7854, 0.1814, 0.908], ["B", 0.6074, 0.4853, 0.7467], ["O", 0.516, 0.7153, 0.7092], ["B", 0.1723, 0.085, 0.8613], ["B", 0.2459, 0.3614, 0.6516], ["B", 0.725, 0.0427, 0.7419], ["O", 0.1949, 0.8535, 0.6217], ["O", 0.1432, 0.4252, 0.7997], ["O", 0.6206, 0.6035, 0.7336], ["B", 0.1812, 0.1991, 0.9517], ["O", 0.9667, 0.358, 0.7058], ["O", 0.1697, 0.5727, 0.7582], ["B", 0.0744, 0.8192, 0.7045], ["O", 0.3303, 0.1065, 0.6258], ["B", 0.1144, 0.8828, 0.7556], ["B", 0.3734, 0.3454, 0.7306], ["B", 0.8896, 0.5765, 0.6361], ["B", 0.9028, 0.2224, 0.7113], ["O", 0.9859, 0.154, 0.7083], ["B", 0.0279, 0.9808, 0.9295], ["O", 0.4337, 0.2164, 0.7977], ["O", 0.9549, 0.9667, 0.622], ["O", 0.5237, 0.4666, 0.6212], ["O", 0.0966, 0.9066, 0.9328], ["B", 0.2847, 0.9739, 0.6356], ["O", 0.0201, 0.5, 0.9627], ["O", 0.2491, 0.2313, 0.7285], ["O", 0.0464, 0.3403, 0.8568], ["O", 0.7696, 0.1406, 0.7213], ["O", 0.3353, 0.6917, 0.9624], ["O", 0.3158, 0.6691, 0.8736], ["B", 0.6939, 0.7617, 0.8], ["O", 0.5947, 0.982, 0.7525], ["O", 0.7968, 0.5472, 0.812], ["B", 0.6667, 0.8367, 0.8688], ["O", 0.4997, 0.3021, 0.8445], ["O", 0.6587, 0.9412, 0.8542], ["B", 0.073, 0.1721, 0.6853], ["O", 0.8433, 0.8809, 0.6642], ["O", 0.3804, 0.4538, 0.6597], ["O", 0.8055, 0.1678, 0.6225], ["O", 0.4202, 0.0286, 0.7711], ["O", 0.4922, 0.3575, 0.7418], ["O", 0.6296, 0.3494, 0.6856], ["O", 0.6801, 0.2188, 0.6539], ["O", 0.3814, 0.4739, 0.7215], ["O", 0.8415, 0.7285, 0.9627], ["B", 0.8473, 0.0058, 0.7826], ["O", 0.5503, 0.7198, 0.8767], ["B", 0.697, 0.47, 0.6701], ["B", 0.5499, 0.3981, 0.9494], ["O", 0.1895, 0.1762, 0.8415], ["O", 0.1136, 0.3399, 0.7534], ["B", 0.6772, 0.1319, 0.6328], ["O", 0.2457, 0.8524, 0.9576], ["O", 0.8162, 0.1465, 0.9623], ["O", 0.2442, 0.6148, 0.6228], ["O", 0.8875, 0.9165, 0.9321], ["O", 0.4606, 0.4348, 0.8105], ["O", 0.0804, 0.3987, 0.9051], ["B", 0.2884, 0.7544, 0.9459], ["B", 0.9149, 0.9613, 0.8648], ["O", 0.6233, 0.5375, 0.6656], ["O", 0.0773, 0.0614, 0.6754], ["O", 0.8498, 0.6524, 0.6218], ["O", 0.9752, 0.1052, 0.7905], ["B", 0.8031, 0.8195, 0.9523], ["O", 0.7901, 0.1491, 0.8254], ["O", 0.2748, 0.7391, 0.918], ["B", 0.5086, 0.5993, 0.7207], ["B", 0.8294, 0.894, 0.6356], ["B", 0.7564, 0.5817, 0.7878], ["O", 0.7436, 0.903, 0.7983], ["O", 0.3371, 0.0135, 0.918], ["O", 0.7951, 0.2975, 0.9204]]}, "definitions": "The barrier for holes is the channel's valence edge less the insulator's, and that for electrons is the insulator's conduction edge less the channel's. By our own rule, the glass's valence edge passes over one filled level for every 20 anions, which in oxides usually puts it 0.2 to 0.7 eV under the highest, and with nitrogen can put it further. Its conduction edge passes over up to as many empty levels that are spread over fewer than ten atoms.", "run_times": ["r²SCAN and HSE06 on the channel's crystal (4 atoms): 11 s on 16 vCPUs (Intel Xeon).", "melt, quench and vibrations of the glass with PET-MAD, 6 runs (125 atoms): 2,809 to 3,180 s each on 4 vCPUs (AMD EPYC).", "r²SCAN relaxation of the glass in the DFT code, 6 runs (125 atoms): 286 to 665 s each on 16 vCPUs (AMD EPYC, Intel Xeon).", "levels of the glass in the DFT code, once with HSE06 and twice with dielectric-dependent PBE0, 6 runs (125 atoms): 244 to 574 s each on 16 vCPUs (AMD EPYC, Intel Xeon).", "melt and quench of the insulator on the channel with PET-MAD, 10 runs (312 atoms): 1,058 to 1,781 s each on 16 vCPUs (AMD EPYC).", "r²SCAN relaxation of the stack in the DFT code, 10 runs (402 atoms): 544 to 1,345 s each on 16 vCPUs (Intel Xeon)."]}